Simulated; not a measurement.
{"formula": "Sr3FeRhO7", "space_group": "I4mm", "property": "magnetic moments under pressure", "method": {"name": "r²SCAN+U (U = 2.5 eV on Fe), from cells of slightly less and more volume with the shape and atoms relaxed, at 0 K", "program": "dft", "known_error": "In our tests of r²SCAN on three strongly magnetic metals, the net moment's fall with pressure was within 12% of the measured one in two of them, but three times too small in YFe₂, and in 29 crystals whose d ln m/d ln V was 1 or more, another meta-GGA found no magnetic order in half, and typically differed by a factor of two in the rest."}, "notes": ["The remaining notes are on the crystal's structure and ground state.", "r²SCAN+U can choose the wrong magnetic order, or give one to a crystal that really has none."], "caution": "The crystal's structure or ground state is in some doubt; see the notes after the results.", "values": {"log_moment_slope_with_log_volume": 0.42, "hydrostatic_bulk_modulus_GPa": 141}, "structure": {"cell": {"a": 3.863, "c": 20.643}, "sites": [["Sr", "2a", 0, 0, 0], ["Sr", "2a", 0, 0, 0.1782], ["Sr", "2a", 0, 0, 0.3703], ["Fe", "2a", 0, 0, 0.5841], ["Rh", "2a", 0, 0, 0.7803], ["O", "2a", 0, 0, 0.4884], ["O", "2a", 0, 0, 0.6839], ["O", "2a", 0, 0, 0.8792], ["O", "4b", 0, 0.5, 0.0871], ["O", "4b", 0, 0.5, 0.2811]], "relaxed_in": "r²SCAN+U (U = 2.5 eV on Fe)", "starting_structure": "a calculated one, made by putting other elements into a structure from the Materials Project or the Crystallography Open Database and relaxing it with the learned potential PET-OMat"}, "ground_state": {"method": "r²SCAN+U", "program": "dft", "energy_above_hull_meV_per_atom": 21, "magnetic_order": "antiferromagnetic", "kind_of_order_is_decided_in_this_method": false}, "notes_on_the_results": {"notes": ["With 2% less and more volume (steps of 0.02 in ln V), and the shape and atoms relaxed, in the same magnetic order, the pressure changes by +2.97 and −2.66 GPa, which is a bulk modulus of 141 GPa. Each 1% of volume changes a by 0.29% and c by 0.43%.", "The integral of the spin density's size, which is 0.50 μB per atom, changes by −0.81% when squeezed and by +0.86% when stretched, so d ln m/d ln V is 0.42.", "The remaining notes are on the crystal's structure and ground state.", "The magnetic order is undecided, since the lowest states are too close to rank with confidence.", "The crystal comes out as a metal with its U, which suits insulators: a U favours moments, and an order of charges or orbitals that would open a gap can be missed.", "The ground state leaves out spin–orbit coupling, which is strong on Rh, and can change or remove the moments, and with them the order and any gap."]}, "run_times": {"this_property": ["r²SCAN+U relaxation in a fixed cell, 5 runs (24 atoms, 324 k-points, spin-polarised): from 43 s (2 steps) to 91 s (6 steps) on 16 vCPUs (AMD EPYC), summing to 6.0 min."]}}